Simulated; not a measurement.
{"formula": "TlSrVO4", "space_group": "P2_12_12_1", "property": "piezoelectric response", "method": {"name": "r²SCAN, from the Berry phases and stresses of strained cells, the Born charges and the vibrations at Γ, at 0 K", "program": "dft", "known_error": "In our tests of r²SCAN on three crystals like wurtzite, d₃₃ was 2 to 20% from the measured one, and a soft crystal's coefficients, or those whose electrons' and atoms' parts largely cancel, can be much further off."}, "notes": ["The coefficients are the independent ones of one domain, in Voigt's notation, with x along a and y in the plane of a and b. e is for a held strain, and d for a free crystal. Both change sign in the inverted crystal.", "The values leave out spin–orbit coupling.", "The remaining notes are on the crystal's structure and ground state.", "In our tests on thirteen oxides of pentavalent V, the gap in r²SCAN was from 13% narrower than the measured one to 30% wider, and more often wider."], "structure": {"cell": {"a": 5.863, "b": 7.572, "c": 10.01}, "sites": [["Tl", "4a", 0.0211, 0.0857, 0.422], ["Sr", "4a", 0.0234, 0.2508, 0.7949], ["V", "4a", 0.0155, 0.5319, 0.418], ["O", "4a", -0.001, 0.4486, 0.5776], ["O", "4a", 0.069, 0.7517, 0.4357], ["O", "4a", 0.238, 0.9923, 0.1643], ["O", "4a", 0.2459, 0.4504, 0.3329]], "relaxed_in": "r²SCAN", "starting_structure": "a measured one from the Crystallography Open Database"}, "values": {"largest_longitudinal_e_C_per_m2": 0.1, "largest_longitudinal_d_pC_per_N": 1.8, "largest_shear_d_pC_per_N": 6.2, "size_of_hydrostatic_d_pC_per_N": 0.0, "largest_longitudinal_g_mV_m_per_N": 12.4, "largest_thickness_coupling_k2_percent": 0.1, "largest_shear_thickness_coupling_k2_percent": 0.3, "largest_clamped_film_e31f_C_per_m2": 0.18, "largest_harvesting_figure_GPa": 0.2, "e_C_per_m2": {"e14": 0.07, "e25": 0.02, "e36": 0.16}, "d_pC_per_N": {"d14": 2.3, "d25": 0.7, "d36": 6.2}, "elastic_constants_GPa": {"C11": 110, "C12": 37.3, "C13": 46.6, "C22": 118, "C23": 37.2, "C33": 112, "C44": 31.9, "C55": 30.5, "C66": 26.4}}, "ground_state": {"method": "r²SCAN", "program": "dft", "energy_above_hull_meV_per_atom": 0, "magnetic_order": "none"}, "notes_on_the_results": {"notes": ["The longitudinal e is largest in size along (x, y, z) = (0.58, 0.58, 0.58), at +0.10 C/m². Of that, −0.03 comes from the electrons with the atoms held, and +0.13 from the atoms' shifts.", "A plate's most nearly longitudinal thickness vibration has a coupling k² of up to 0.1%, with the plate's normal along (x, y, z) = (0.57, 0.61, 0.56). Along it, the static permittivity with the cell held is 16.0, and the stiffness against stretching is 104 GPa. A shear thickness vibration's k² is up to 0.3%, with the normal along (x, y, z) = (0.72, 0.00, 0.69). Its motion is along (x, y, z) = (0.00, 1.00, 0.00), with an e of 0.12 C/m² in size and a stiffness at zero field of 29.0 GPa. The static permittivity along that normal is 18.3.", "In a film that its substrate holds in the plane, the transverse coefficient e₃₁,f, which is the charge on its faces for a stretch in the plane, is up to 0.18 C/m² in size, with the film's normal along (x, y, z) = (0.37, 0.37, 0.85). With that normal, e₃₁,f is −0.18 C/m² for a stretch along (x, y, z) = (−0.67, 0.74, −0.03), against +0.06 for one across that. Of the −0.18, +0.02 comes from the electrons with the atoms held, and −0.20 from the atoms' shifts, to which the vibration at 51 cm⁻¹ (86% Tl, by kinetic energy) gives −0.15. The harvesting figure e₃₁,f²/ε is up to 0.20 GPa, with the normal along (x, y, z) = (0.37, 0.41, 0.83), where e₃₁,f is 0.17 C/m² in size and the film's relative permittivity is 17.0.", "In size, the largest longitudinal d is 1.8 pC/N, along (x, y, z) = (0.58, 0.58, 0.58). The largest voltage coefficient g of a plate with electrodes on its faces, which is d over the free crystal's permittivity, both along its normal, is 12.4 mV m/N, along (x, y, z) = (0.55, 0.63, 0.56). The largest shear coefficient of any cut is 6.2 pC/N in size, with the field along c, and the shear in the plane normal to the field. The crystal isn't polar, so an equal pressure on all sides gives no polarisation."]}, "run_times": {"this_property": ["r²SCAN DFPT Γ-point phonons, permittivity and Born charges with their ground state (28 atoms, 24 k-points, further k-points of its own for the field's response): 96 s on 16 vCPUs (AMD EPYC).", "r²SCAN single point with Berry-phase polarisation (28 atoms, 60 k-points): 81 s on 4 vCPUs (Intel Xeon).", "r²SCAN single point with Berry-phase polarisation, 6 runs (28 atoms, 60 k-points): 11 to 31 s each on 16 vCPUs, summing to 2.3 min.", "Together these used 67 vCPU-minutes."]}}